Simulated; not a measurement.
{"formula": "Sr2HfO4", "space_group": "I4/mmm", "property": "point defect", "of": {"defect": "Li on Sr's site"}, "method": {"name": "DD-RSH-CAM supercell at one k-point, with the atoms held where r²SCAN left them after a search in PBEsol, and corrected for its size", "program": "VASP 6.6.1, with our DFT code for the band gap and the permittivities, and pydefect 0.10.1 for the correction", "known_error": "Four deep acceptors' levels were 0.4 to 1.2 eV deeper than measured."}, "notes": ["Charges from +1 to −1 were calculated, in a supercell of 63 atoms whose images lie 10.8 Å apart. There, at one mean-value k-point, away from Γ, VASP relaxed ten defect structures with PBEsol, and then, with r²SCAN, the best at each charge that the defect held. A relaxation stops, often at its first step in the second functional, once it is predicted to gain under 4 meV more in the first or 8 meV in the second, and that gain is counted. One that runs out of steps may have up to 50 meV left. The size correction (after Kumagai and Oba) uses a static permittivity of 16 to 92 by axis.", "VASP then ran DD-RSH-CAM on four of the defect's structures and on the perfect cell, with the atoms held. Those are the states that were stable in r²SCAN or might become so, and the hybrid hasn't tested any other charge. The valence-band top is the perfect cell's highest level, moved by r²SCAN's step from its k-point to the true top, and the gap of 6.7 eV is DD-RSH-CAM's by our DFT code. These values leave out spin–orbit coupling, which hardly changes the ground state's gap. DD-RSH-CAM's share of exact exchange falls from 100% at short range to 26% at long range, which is the inverse of the crystal's electronic permittivity, and is half way between at 0.3 Å. Where a band edge is made of d levels whose shell isn't full, DD-RSH-CAM's gap can be far too wide: by 1 to 3 eV in the monoxides from MnO to NiO (Liu et al., 2020, J. Phys.: Condens. Matter 32, 015502). In our tests it is 0.7 eV too wide in TiO₂, whose shell is empty, and in LiCoO₂, whose cobalt has no moment, it is 6.5 eV where HSE06 gives 4.2.", "This Li has no valence electron left to give once the defect's charge is −1, so at +1 the further holes are on the host's atoms. Only the nearest neighbours are listed, so longer bonds may be left out.", "The remaining notes are on the crystal's structure and ground state.", "The gap in r²SCAN is typically 20 to 30% too narrow, by our tests."], "caution": "Some of these results are doubtful; see the notes after them.", "values": {"host_band_gap_eV": 6.71, "stable_charges": [1, -1], "further_charges_may_be_stable": true, "transition_levels": [{"charges": "+1/-1", "above_valence_band_eV": 2.02, "below_conduction_band_eV": 4.69}]}, "structure": {"cell": {"a": 4.09, "c": 12.745}, "sites": [["Sr", "4e", 0, 0, 0.3526], ["Hf", "2a", 0, 0, 0], ["O", "4c", 0, 0.5, 0], ["O", "4e", 0, 0, 0.1643]], "relaxed_in": "r²SCAN", "starting_structure": "a calculated one from the Materials Project"}, "ground_state": {"method": "r²SCAN", "program": "our DFT code", "energy_above_hull_meV_per_atom": 25, "magnetic_order": "none"}, "notes_on_the_results": {"notes": ["The perfect crystal gains by a distortion that a defect or a carrier set off in another calculation, so it is probably unstable at 0 K, and these numbers are for the undistorted form.", "As the Fermi level rises through the gap, the defect's charge goes from +1 to −1. (+1/−1) lies 2.02 eV above the valence-band top and 4.69 eV below the conduction-band bottom. It takes more than one electron at once, but there the charge 0 lies 0.03 eV higher, so near that a negative U isn't shown.", "Counting from the valence-band top, the study from r²SCAN's energies, in HSE06's gap of 5.3 eV, has (+1/0) unsettled at 0.54 eV; (0/−1) at 1.15 eV. That puts (0/−1) 4.12 eV below HSE06's conduction-band bottom. That study's energy at a charge of 0 isn't plain r²SCAN's, whose self-interaction tends to spread a carrier. The trapped hole's energy is taken from its orbital, as calculated in the same structure without that carrier.", "At a charge of −1, it has 4 O at 2.00 to 2.48 Å, where Sr had 9 O at 2.40 to 2.90 Å (of which 5 O are now 3.34 to 4.09 Å away), and lies 1.2 Å off the site. At a charge of +1, it has 4 O at 2.08 to 2.14 Å, where Sr had 9 O at 2.40 to 2.90 Å (of which 5 O are now 3.47 to 3.88 Å away), and lies 0.9 Å off the site, and one O atom has moved 1.3 Å off its site, and two O have formed a bond of 1.53 Å.", "At a charge of +1, DD-RSH-CAM leaves a force of 1.5 eV/Å, net of any in the perfect cell, on an atom, so that state might gain up to some tenths of an eV by relaxing. With self-interaction taken out, the study in r²SCAN traps a hole 1.15 eV from the valence-band top, at a charge of 0. Methods can differ by half an eV or more on such a carrier, even on one structure.", "The remaining notes are on the crystal's structure and ground state.", "Another structure of this formula, one from the Materials Project in space group P4_2/ncm, lies 13 meV per atom below the crystal."]}, "run_times": {"this_property": ["Our DFT code, r²SCAN DFPT permittivity and Born charges with their ground state (7 atoms, 100 k-points, further k-points of its own for the field's response): 16 s on 4 vCPUs (AMD EPYC).", "Our DFT code, RPA@r²SCAN dielectric matrix at one q-point with its ground state (7 atoms, 9 k-points, 957 empty bands, 150 eV screening cutoff): 9 s on 16 vCPUs (AMD EPYC).", "Our DFT code, DD-RSH-CAM single point (7 atoms, 75 k-points): 17 s on 16 vCPUs (AMD EPYC).", "Our DFT code, DD-RSH-CAM's screened stand-in single point with band energies (7 atoms, 75 k-points, bands at 3 k-points): 23 s on 16 vCPUs (AMD EPYC).", "Our DFT code, r²SCAN single point (7 atoms, 100 k-points): 8 s on 4 vCPUs (AMD EPYC).", "Our DFT code, HSE06 single point with band energies (7 atoms, 75 k-points, bands at 3 k-points): 24 s on 16 vCPUs (AMD EPYC).", "Our DFT code, r²SCAN single point with band energies (7 atoms, 243 k-points, bands at 4 k-points): 8 s on 4 vCPUs (AMD EPYC).", "Our DFT code, r²SCAN DFPT Γ-point phonons, permittivity and Born charges with their ground state (7 atoms, 100 k-points, further k-points of its own for the field's response): 38 s on 4 vCPUs (AMD EPYC).", "pydefect, finite-size charge corrections, 26 runs: 2 to 4 s each on 4 vCPUs, summing to 70 s.", "Its runs, timed or not, include those on the perfect crystal, and the semilocal search for the defect's structures."]}}